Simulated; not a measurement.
{"formula": "SrCa2BN3", "space_group": "P4/mmm", "property": "spin–orbit splittings at the band edges", "method": {"name": "r²SCAN with spin–orbit coupling", "program": "dft", "known_error": "In our tests on 11 semiconductors with no atom heavier than tellurium, r²SCAN's split-off energies were typically 5% under the measured ones (in Carrier and Wei, arXiv:cond-mat/0403409), while its gaps are usually too narrow, and its spin splittings have had only one test against measurement (Sakano et al., arXiv:1205.3005)."}, "notes": ["The bands, and so the gap, were made self-consistent with spin–orbit coupling, with no atom moved.", "The crystal has an inversion, which with time reversal keeps every level twofold, so no band's spins are split."], "caution": "The crystal's structure or ground state is in some doubt; see the notes after the results.", "values": {"r²SCAN_gap_without_the_coupling_eV": 0.49, "r²SCAN_gap_with_the_coupling_eV": 0.46, "valence_top_at": "Z", "conduction_bottom_at": "Γ", "valence_spin_splitting_meV": 0, "valence_spin_splitting_coefficient_α_eV_Å": 0, "conduction_spin_splitting_meV": 0, "conduction_spin_splitting_coefficient_α_eV_Å": 0}, "structure": {"cell": {"a": 3.679, "c": 8.175}, "sites": [["Sr", "1a", 0, 0, 0], ["Ca", "2h", 0.5, 0.5, 0.2771], ["B", "1b", 0, 0, 0.5], ["N", "1c", 0.5, 0.5, 0], ["N", "2g", 0, 0, 0.3351]], "relaxed_in": "r²SCAN", "starting_structure": "a calculated one, made by putting other elements into a structure from the Materials Project or the Crystallography Open Database and relaxing it with the learned potential PET-OMat"}, "ground_state": {"method": "r²SCAN", "program": "dft", "energy_above_hull_meV_per_atom": 44, "magnetic_order": "none"}, "notes_on_the_results": {"notes": ["Without the coupling, neither edge is a threefold level that lies clear of the other bands, so no split-off energy is given.", "The remaining notes are on the crystal's structure and ground state.", "In r²SCAN, a gap as narrow as this crystal's is often half the real one, or less."]}, "run_times": {"this_property": ["r²SCAN+SOC single point with band energies (7 atoms, 128 k-points, with a search for the band edges over many further k-points): 8 s on 16 vCPUs (AMD EPYC)."]}}